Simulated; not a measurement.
{"formula": "Ti3IrSe6", "space_group": "R-3", "property": "orbital make-up of the electronic states", "method": {"name": "r²SCAN, with Löwdin's projections of the states", "program": "our DFT code", "known_error": "In our tests on 61 crystals, our DFT code and VASP agreed within 0.05 eV on a centre and 1 point on a share nine times in ten, but another choice of orbitals often changes a share by 10 to 60% of itself, and typically moves a centre by 0.1 eV, or by 0.3 for an early metal's d and 0.7 for a metal's p."}, "notes": ["Our DFT code projects the states on free atoms' orbitals, made orthogonal by Löwdin's method, and our own script averages over energy, so counts and shares are approximate.", "A shell's centre is the mean energy of the middle 80% of its filled states, over all its element's atoms, and its marks are the means around their 10% and 90% points. Its count includes its share of the bonds, so a formally empty shell has one too.", "Energies are from the Fermi level, and states are counted down to −12 eV, or −17 for Ti 3d and Se 4p. A shell may have gaps between its marks, so its centre is a mean and needn't be a level. Weight in a distant band can pull a mark far out, and the centre too.", "Densities of states are of both spins, and are converged to about 5%, except beside narrow peaks and in dips. Those at the Fermi level are averaged over about 0.1 eV, so beside a steep edge they take in its tail.", "The rest of the states lies in shells that aren't named, such as most elements' outer s, or in no orbital, as between the atoms. Most metals' empty p shells aren't projected on, so their neighbours' counts and shares take in part of that weight.", "These states are calculated without spin–orbit coupling, which would split Ir 5d and Se 4p."], "values": {"filled_shells": {"Ti 3d": {"electrons_per_atom": 2.8, "centre_eV": -2.78, "lower_mark_eV": -7.3, "upper_mark_eV": -0.2}, "Ir 5d": {"electrons_per_atom": 7.8, "centre_eV": -3.38, "lower_mark_eV": -5.9, "upper_mark_eV": -1.1}, "Se 4p": {"electrons_per_atom": 4.5, "centre_eV": -4.06, "lower_mark_eV": -6.2, "upper_mark_eV": -1.9}}, "states_at_the_fermi_level_per_eV_per_atom": 0.56, "mean_states_per_eV_per_atom_in_ranges_from_the_fermi_level": {"−1.5 to 0 eV": 0.38, "−0.3 to 0 eV": 0.52, "0 to 0.3 eV": 0.46, "0 to 1.5 eV": 0.98}, "shares_at_the_fermi_level_percent": {"Ti 3d": 64, "Se 4p": 16, "Ir 5d": 14, "the rest": 6}, "states_at_the_fermi_level_per_eV_per_atom_of_its_element": {"Ti 3d": 1.21, "Ir 5d": 0.8, "Se 4p": 0.15}}, "structure": {"cell": {"a": 6.175, "c": 17.912}, "sites": [["Ti", "3a", 0, 0, 0], ["Ti", "6c", 0, 0, 0.3323], ["Ir", "3b", 0, 0, 0.5], ["Se", "18f", 0.0016, 0.3365, 0.5807]], "relaxed_in": "r²SCAN", "starting_structure": "a calculated one from the Open Quantum Materials Database"}, "ground_state": {"method": "r²SCAN", "program": "our DFT code", "energy_above_hull_meV_per_atom": 96, "magnetic_order": "none"}, "notes_on_the_results": {"notes": ["Within 1.5 eV of the Fermi level the density of states, per eV and atom and averaged over about 0.1 eV, is highest (1.87) at +1.40 eV. Within 1.5 eV of the Fermi level it is lowest (0.019) at −0.75 eV."]}, "run_times": {"this_property": ["Our DFT code, r²SCAN single point with density of states (10 atoms, 7×7×7 k-mesh, 13×13×13 k-mesh for the density of states): 43 s on 16 vCPUs (Intel Xeon)."]}}